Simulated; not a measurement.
{"formula": "PdZrF6", "space_group": "R-3", "property": "magnetic ground state among collinear orders", "method": {"name": "r²SCAN", "program": "dft", "known_error": "On insulators without a U in our tests, it told rightly whether a magnet has a net moment or is an antiferromagnet in 124 of 135, missed measured ordered moments by 0.4 μB on average, and gave an order to 9 of 22 that really have none."}, "notes": ["The moments are spins alone, and a site's is that within a sphere whose radius is about 0.4 of its atom's shortest bond."], "caution": "Some of these results are doubtful; see the notes after them.", "structure": {"cell": {"a": 5.393, "c": 14.728}, "sites": [["Pd", "3a", 0, 0, 0], ["Zr", "3b", 0, 0, 0.5], ["F", "18f", 0.0122, 0.3824, 0.2462]], "relaxed_in": "r²SCAN", "starting_structure": "a calculated one from the Materials Project"}, "values": {"magnetic_order": "antiferromagnetic", "kind_of_order_is_decided_in_this_method": true, "net_moment_μB_per_formula_unit": 0.0, "site_moments_μB": {"Pd": [1.47, -1.47], "F": [0.06, -0.06]}, "list_of_orders": [{"order": "the ground state's order (spins opposed in 2/3 of the Pd–Pd pairs at 5.39 Å and 1/3 at 5.81 Å)", "energy_meV_per_magnetic_atom": -6.5}, {"order": "spins opposed in none of the Pd–Pd pairs at 5.39 Å and all at 5.81 Å", "energy_meV_per_magnetic_atom": -6.0}, {"order": "spins opposed in 2/3 of the Pd–Pd pairs at 5.39 Å and 2/3 at 5.81 Å", "energy_meV_per_magnetic_atom": -1.1}, {"order": "parallel spins", "energy_meV_per_magnetic_atom": 0}]}, "ground_state": {"method": "r²SCAN", "program": "dft", "energy_above_hull_meV_per_atom": 40}, "notes_on_the_results": {"notes": ["By their coarse meshes of k-points, the list's energies can be several meV off.", "Spins are opposed in 2/3 of the Pd–Pd pairs at 5.39 Å and in 1/3 at 5.81 Å. The spins form alternating (101) layers, 4.5 Å apart.", "This is the lowest state found from five collinear starts. The list's distances and energies, per Pd, are from rougher runs with fewer k-points, on the structure relaxed from parallel spins. With the full k-points, and relaxed only where that promised a gain, this state lies 6.5 meV per Pd below parallel spins. The list leaves out the state without moments, which lies at +1209.", "Without a U, the gap in r²SCAN of a compound with moments on an open d shell can be several times too narrow."]}}